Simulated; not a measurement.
{"formula": "Y2Ag2SeS3", "space_group": "Cm", "property": "band gap", "method": {"name": "HSE06, without phonons or spin–orbit coupling, but for the values that name the coupling", "program": "dft", "known_error": "In our tests on 80 compounds of Cu or Ag, HSE06 missed the measured gap by 0.35 eV on average, and was usually too narrow."}, "values": {"band_gap_eV": 2.02, "gap_type": "direct", "valence_top_at": "Γ", "conduction_bottom_at": "Γ", "least_direct_gap_eV": 2.02, "band_gap_with_spin_orbit_eV": 2.01}, "structure": {"cell": {"a": 9.465, "b": 9.226, "c": 4.135, "beta": 90.85}, "sites": [["Ag", "4b", 0, 0.2493, 0], ["Y", "2a", 0.2401, 0, 0.7917], ["Y", "2a", 0.7544, 0, 0.2519], ["Se", "2a", 0.4501, 0, 0.3001], ["S", "2a", 0.0468, 0, 0.2802], ["S", "4b", 0.2482, 0.3004, 0.7555]], "relaxed_in": "r²SCAN", "starting_structure": "a calculated one from the Open Quantum Materials Database"}, "ground_state": {"method": "r²SCAN", "program": "dft", "energy_above_hull_meV_per_atom": 27, "band_gap_eV": 1.48, "magnetic_order": "none"}, "notes_on_the_results": {"notes": ["The gap with spin–orbit coupling is HSE06's, less the 0.01 eV that the coupling takes from the gap in r²SCAN on this structure."]}, "run_times": {"this_property": ["HSE06 single point with band energies (8 atoms, 105 k-points, bands at 6 k-points): 48 s on 16 vCPUs (AMD EPYC).", "r²SCAN+SOC single point with band energies (8 atoms, 48 k-points, with a search for the band edges over many further k-points): 25 s on 16 vCPUs (AMD EPYC).", "Together these used 19 vCPU-minutes.", "Of these, the runs added for a study of the band edges with spin–orbit coupling (methods run: r²SCAN+SOC) used 6.7 vCPU-minutes.", "A calculation may also rest on runs that weren't added for it."]}}